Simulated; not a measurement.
{"formula": "Co2As2O7", "space_group": "C2/m", "property": "band gap and magnetic moments under pressure", "method": {"name": "r²SCAN+U (U = 2.3 eV on Co), from cells of slightly less and more volume with the shape and atoms relaxed, at 0 K", "program": "dft", "known_error": "In our tests of r²SCAN on nine mostly stiff crystals without moments, the gap's dE/d ln V was on average 1.0 eV from the measured one and its dE/dP 7 meV per GPa, though a soft crystal's error per GPa can be many times that, and those tests say nothing of a magnet's slopes."}, "notes": ["The remaining notes are on the crystal's structure and ground state.", "A real form can lie above another if it is made at high pressure or temperature. DFT can also misrank two forms, as r²SCAN puts rutile above anatase, and hcp Co above bcc.", "In our tests on oxides, the gap in r²SCAN with a U missed measured ones by 0.5 eV on average, and was about as often too wide as too narrow.", "r²SCAN+U can choose the wrong magnetic order, or give one to a crystal that really has none."], "caution": "Some of these results are doubtful; see the notes after them.", "values": {"gap_slope_with_pressure_meV_per_GPa": 9.3, "gap_slope_with_log_volume_eV": -1.12, "least_direct_gap_slope_with_log_volume_eV": -1.49, "log_moment_slope_with_log_volume": 0.06, "hydrostatic_bulk_modulus_GPa": 121}, "structure": {"cell": {"a": 6.603, "b": 8.509, "c": 4.791, "beta": 102.37}, "sites": [["Co", "4g", 0, 0.3079, 0], ["As", "4i", 0.235, 0, 0.4045], ["O", "2c", 0, 0, 0.5], ["O", "4i", 0.399, 0, 0.726], ["O", "8j", 0.2371, 0.1649, 0.2132]], "relaxed_in": "r²SCAN+U (U = 2.3 eV on Co)", "starting_structure": "a calculated one from the Materials Project"}, "ground_state": {"method": "r²SCAN+U", "program": "dft", "energy_above_hull_meV_per_atom": 22, "band_gap_eV": 2.91, "magnetic_order": "antiferromagnetic"}, "notes_on_the_results": {"notes": ["With 2% less and more volume (steps of 0.02 in ln V), and the shape and atoms relaxed, in the same magnetic order, the pressure changes by +2.52 and −2.32 GPa, which is a bulk modulus of 121 GPa. Each 1% of volume changes a by 0.40%, b by 0.43% and c by 0.25%, and the angles too.", "The r²SCAN+U gap changes by +23 meV when squeezed and by −21 meV when stretched, so dE/d ln V is −1.12 eV and dE/dP is 9.3 meV per GPa.", "The least direct gap changes by +31 meV when squeezed and by −29 meV when stretched, so its dE/d ln V is −1.49 eV and its dE/dP is 12.3 meV per GPa.", "The integral of the spin density's size, which is 0.53 μB per atom, changes by −0.12% when squeezed and by +0.11% when stretched, so d ln m/d ln V is 0.06.", "Its elastic constants didn't settle whether the structure is mechanically stable, and these results are for it with its symmetry kept.", "The remaining notes are on the crystal's structure and ground state.", "Another structure of this formula, a measured one (COD 2104872) in space group P-1, lies 8 meV per atom below the crystal."]}, "run_times": {"this_property": ["r²SCAN+U relaxation in a fixed cell, 7 runs (22 atoms, 144 k-points, spin-polarised): from 24 s (2 steps) to 54 s (5 steps) on 16 vCPUs, summing to 4.4 min.", "r²SCAN+U single point with band energies, 3 runs (22 atoms, 144 k-points, bands at 54 k-points, spin-polarised): 20 to 27 s each on 16 vCPUs (AMD EPYC), summing to 68 s.", "Together these used 89 vCPU-minutes."]}}